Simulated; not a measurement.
{"formula": "Mg3Pt12Zn", "space_group": "P4/mmm", "property": "relaxed structure and formation energy", "method": {"name": "r²SCAN", "program": "our DFT code", "known_error": "On alloys and other crystals with few anions or none in our tests, it missed measured formation enthalpies by 0.05 eV per atom and volumes by 1.5% on average. Its competing phases and elements may have used any of our builds. Put on one zero, their energies agreed within 0.13 meV per atom in nine of ten, but about one magnetic run in fifty ended in another state."}, "notes": ["A learned potential took the relaxation's first steps, and DFT finished it. No distortion of lower symmetry was looked for, except any that an order of spins or orbitals brings, so the crystal may be unstable against one.", "The values with spin–orbit coupling rest on a further run, with no atom moved. All the others leave it out. In our tests on six compounds, our DFT code and VASP differed by 0.01 eV per atom on average in the coupling's effect on the formation energy.", "The hull is built from a list of measured and predicted phases of these elements, in the same method. Most of those were relaxed by a learned potential and then loosely by DFT, which in a few left the potential's cell as it was.", "In our tests the cohesive energies of 22 transition metals missed by 0.4 eV per atom on average, and a compound carries its elements' errors in proportion.", "The states at the Fermi level are averaged over about 0.1 eV.", "A label such as Mg1 counts that element's sites, in the structure's order.", "The formation energy is relative to hcp Mg, fcc Pt and hcp Zn.", "Our list of phases has no other structure of this formula, so none was compared."], "structure": {"cell": {"a": 3.922, "c": 15.67}, "sites": [["Mg", "1a", 0, 0, 0], ["Mg", "2g", 0, 0, 0.2518], ["Pt", "1c", 0.5, 0.5, 0], ["Pt", "1d", 0.5, 0.5, 0.5], ["Pt", "2h", 0.5, 0.5, 0.251], ["Pt", "4i", 0, 0.5, 0.1256], ["Pt", "4i", 0, 0.5, 0.3772], ["Zn", "1b", 0, 0, 0.5]], "relaxed_in": "r²SCAN", "before_relaxation": {"source": "a calculated one from the Alexandria database", "space_group": "P4/mmm", "cell": {"a": 3.956, "c": 15.844}, "sites": [["Mg", "1a", 0, 0, 0], ["Mg", "2g", 0, 0, 0.2514], ["Pt", "1c", 0.5, 0.5, 0], ["Pt", "1d", 0.5, 0.5, 0.5], ["Pt", "2h", 0.5, 0.5, 0.251], ["Pt", "4i", 0, 0.5, 0.1254], ["Pt", "4i", 0, 0.5, 0.3769], ["Zn", "1b", 0, 0, 0.5]]}}, "values": {"formation_energy_eV_per_atom": -0.561, "energy_above_hull_meV_per_atom": 0, "cohesive_energy_eV_per_atom": 5.23, "band_gap_eV": 0.0, "states_at_fermi_level_per_eV_per_atom": 0.92, "unenhanced_sommerfeld_coefficient_mJ_per_K2_per_mol_of_atoms": 2.17, "density_g_per_cm3": 17.08, "volume_Å3_per_atom": 15.07, "magnetic_order": "none", "formation_energy_with_spin_orbit_eV_per_atom": -0.533, "band_gap_with_spin_orbit_eV": 0.0, "states_at_fermi_level_with_spin_orbit_per_eV_per_atom": 0.97, "dimensions_of_bonding": 3, "is_polar": false, "nearest_neighbours_Å": {"Pt–Pt": 2.75, "Pt–Zn": 2.75, "Mg–Pt": 2.77}, "neighbours": {"Mg1 and Mg2": "12 Pt at 2.77 to 2.79 Å [cuboctahedron]", "Pt1, Pt3 and Pt4": "4 Mg at 2.77 to 2.79 Å and 8 Pt at 2.77 to 2.78 Å [cuboctahedron]", "Pt2": "8 Pt at 2.75 Å and 4 Zn at 2.77 Å [cuboctahedron]", "Pt5": "8 Pt (2 at 2.75, 4 at 2.77 and 2 at 2.78 Å), 2 Zn at 2.75 Å and 2 Mg at 2.78 Å [cuboctahedron]", "Zn": "12 Pt (8 at 2.75 and 4 at 2.77 Å) [cuboctahedron]"}, "shortest_distances_of_other_pairs_Å": {"Mg–Zn": 3.89, "Mg–Mg": 3.92, "Zn–Zn": 3.92}, "lowest_mixture_of_other_formulas": [{"formula": "MgPt6Zn", "space_group": "P4/mmm", "share_of_atoms": 0.5, "formation_energy_eV_per_atom": -0.497, "structure_is_from": "Alexandria"}, {"formula": "MgPt3", "space_group": "Pm-3m", "share_of_atoms": 0.5, "formation_energy_eV_per_atom": -0.625, "structure_is_from": "the Materials Project"}], "energy_above_that_mixture_meV_per_atom": 0}, "notes_on_the_results": {"notes": ["The relaxed crystal is itself among the listed phases, one from Alexandria.", "No lower state came from starting with parallel or opposed spins."]}, "run_times": {"relaxation_and_ground_state": ["The learned potential PET-MAD, first guess at the structure, which DFT may not use (16 atoms): 9 s on 4 vCPUs (Intel Xeon).", "Our DFT code, r²SCAN single point, 2 runs (16 atoms): 16 s (32 k-points, spin-polarised) and 22 s (243 k-points, light settings) on 4 vCPUs (Intel Xeon).", "Our DFT code, r²SCAN single point, 13 runs (16 atoms): from 7 s (243 k-points, spin-polarised, light settings) to 28 s (864 k-points) on 16 vCPUs, summing to 3.7 min.", "Our DFT code, r²SCAN relaxation (16 atoms, 196 k-points, 6 steps): 9 s on 16 vCPUs (Intel Xeon).", "Our DFT code, r²SCAN single point with band energies (16 atoms, 196 k-points, bands at 111 k-points): 19 s on 16 vCPUs (Intel Xeon).", "Our DFT code, r²SCAN single point with density of states (16 atoms, 98 k-points, 784-point k-mesh for the density of states): 11 s on 16 vCPUs (Intel Xeon).", "Our DFT code, r²SCAN+SOC single point with density of states (16 atoms, 98 k-points, 784-point k-mesh for the density of states): 51 s on 16 vCPUs (Intel Xeon).", "Together these used 86 vCPU-minutes."]}}